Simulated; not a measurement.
{"formula": "Mg5AgIn6", "space_group": "Immm", "property": "orbital make-up of the electronic states", "method": {"name": "r²SCAN, with Löwdin's projections of the states", "program": "our DFT code", "known_error": "In our tests on 61 crystals, our DFT code and VASP agreed within 0.05 eV on a centre and 1 point on a share nine times in ten, but another choice of orbitals often changes a share by 10 to 60% of itself, and typically moves a centre by 0.1 eV, or by 0.3 for an early metal's d and 0.7 for a metal's p."}, "notes": ["Our DFT code projects the states on free atoms' orbitals, made orthogonal by Löwdin's method, and our own script averages over energy, so counts and shares are approximate.", "A shell's centre is the mean energy of the middle 80% of its filled states, over all its element's atoms, and its marks are the means around their 10% and 90% points. Its count includes its share of the bonds, so a formally empty shell has one too.", "Energies are from the Fermi level, and states are counted down to −12 eV, or −17 for In 5s and In 5p. A shell may have gaps between its marks, so its centre is a mean and needn't be a level. Weight in a distant band can pull a mark far out, and the centre too.", "Densities of states are of both spins, and are converged to about 5%, except beside narrow peaks and in dips. Those at the Fermi level are averaged over about 0.1 eV, so beside a steep edge they take in its tail.", "The rest of the states lies in shells that aren't named, such as most elements' outer s, or in no orbital, as between the atoms. Most metals' empty p shells aren't projected on, so their neighbours' counts and shares take in part of that weight.", "These states are calculated without spin–orbit coupling, which would split In 5p."], "structure": {"cell": {"a": 4.497, "b": 8.801, "c": 13.484}, "sites": [["Mg", "2a", 0, 0, 0], ["Mg", "4i", 0, 0, 0.3439], ["Mg", "4j", 0.5, 0, 0.1693], ["Ag", "2d", 0.5, 0, 0.5], ["In", "4h", 0, 0.2545, 0.5], ["In", "8l", 0, 0.2492, 0.1659]], "relaxed_in": "r²SCAN", "starting_structure": "a calculated one from the Alexandria database"}, "values": {"filled_shells": {"Ag 4d": {"electrons_per_atom": 9.8, "centre_eV": -5.16, "lower_mark_eV": -5.7, "upper_mark_eV": -4.3}, "In 5s": {"electrons_per_atom": 1.4, "centre_eV": -5.45, "lower_mark_eV": -8.5, "upper_mark_eV": -1.4}, "In 5p": {"electrons_per_atom": 2.7, "centre_eV": -3.12, "lower_mark_eV": -6.9, "upper_mark_eV": -0.6}}, "states_at_the_fermi_level_per_eV_per_atom": 0.36, "mean_states_per_eV_per_atom_in_ranges_from_the_fermi_level": {"−1.5 to 0 eV": 0.35, "−0.3 to 0 eV": 0.34, "0 to 0.3 eV": 0.35, "0 to 1.5 eV": 0.37}, "shares_at_the_fermi_level_percent": {"In 5p": 58, "In 5s": 14, "Ag 4d": 1, "the rest": 26}, "states_at_the_fermi_level_per_eV_per_atom_of_its_element": {"Ag 4d": 0.056, "In 5s": 0.1, "In 5p": 0.42}}, "ground_state": {"method": "r²SCAN", "program": "our DFT code", "energy_above_hull_meV_per_atom": 20, "magnetic_order": "none"}, "notes_on_the_results": {"notes": ["Within 1.5 eV of the Fermi level the density of states, per eV and atom and averaged over about 0.1 eV, is highest (0.41) at the upper end of that range. Within 1.5 eV of the Fermi level it is lowest (0.34) at +0.05 eV."]}, "run_times": {"this_property": ["Our DFT code, r²SCAN single point with density of states (12 atoms, 9×9×9 k-mesh, 16×16×16 k-mesh for the density of states): 1.7 min on 16 vCPUs (AMD EPYC)."]}}